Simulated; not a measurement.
{"property": "how strain changes a point defect's energies", "host": "hcp Ti", "formula": "Ti", "defect": "Au on a site of Ti", "symbol": "Au_Ti", "method": "Plane-wave PAW DFT, in a supercell of 96 sites with 6×6×4 k-points, Methfessel–Paxton smearing of 0.2 eV and the defect's own symmetry, at 0 K and without vibrations, dispersion or spin–orbit coupling. It started on that site and was rattled and relaxed, and no other site was searched. PBEsol relaxed the atoms to 0.005 eV/Å without strain, and to 0.01 at each strain of the series. r²SCAN and RPBE each moved the atoms again, without strain. Each method has its own lattice and elastic constants, and its cutoff's middle is 390 eV in PBEsol, 450 eV in r²SCAN and 390 eV in RPBE. Each relaxed cell was searched for lower electronic states of that symmetry. A strained one starts from the unstrained structure and magnetic order, so another form may come lower under strain. Dipoles come from the stress less the perfect supercell's, averaged over the defect's own symmetry.", "known_error": "On about 4×4×4 k-points the main method (PBEsol, or RPBE in Fe, Co and Ni) missed 63 measured volumes of solutes and vacancies in elemental metals by just over 25% of their mean size on average, with every clear sign right, which narrowly fails a mark that was set beforehand. It was worst in iron and for both vacancies that were checked, whose contractions came out about twice the measured ones. No compound was checked. The series' departures from straight lines depend on the k-mesh, and are unsure.", "definitions": "Strain and stress are positive in tension. The conventional cell's a lies along x and its b in the plane of x and y, and tensors are listed as xx, yy, zz, yz, xz and xy. The elastic dipole is minus the formation energy's slope in the strain, with the atoms' chemical potentials fixed. The relaxation volume is that energy's slope in the pressure, where 1 Å³ is 6.24 meV/GPa. It's the crystal's change of volume at a fixed number of sites. An atom's listed neighbours are only its nearest, and may leave out bonds that are over about a tenth longer. Under biaxial strain the crystal is a film on the named plane with a free face, and under uniaxial stress a bar along the named direction with free sides, both by linear elasticity.", "notes": ["In this host the slopes under biaxial strain or uniaxial stress may depend on the k-mesh. In three of eight repeats on a finer k-mesh in non-cubic metals, a single defect's slope under biaxial strain or uniaxial stress moved by 12 to 17%, while its volume held."], "host_crystal": {"space_group": "P6_3/mmc", "a_b_c_Å": {"PBEsol": [2.901, 2.901, 4.589], "r²SCAN": [2.935, 2.935, 4.637], "RPBE": [2.967, 2.967, 4.695]}, "volume_per_atom_Å3": {"PBEsol": 16.72, "r²SCAN": 17.3, "RPBE": 17.89}, "bulk_modulus_GPa": {"PBEsol": 120, "r²SCAN": 118, "RPBE": 106}, "elastic_constants_in_PBEsol_GPa": {"C11": 178, "C12": 95, "C13": 82, "C33": 201, "C44": 41, "C66": 41}}, "structure_in_PBEsol": {"point_group_within_0.04_Å": "-6m2", "in_words": "One Au has 12 Ti at 2.84 to 2.90 Å, and lies on a site of Ti, which in the perfect crystal has 12 neighbours at a mean 2.87 Å.", "nearest_atoms_Å": ["Au 0.00 0.00 0.00", "Ti 1.45 -0.84 2.30", "Ti 1.45 -0.84 -2.30", "Ti 0.00 1.67 2.30", "Ti -1.45 -0.84 2.30", "Ti 0.00 1.67 -2.30", "Ti -1.45 -0.84 -2.30", "Ti -1.49 2.49 0.00", "Ti -2.90 0.05 0.00", "Ti 1.41 -2.54 0.00", "Ti 2.90 0.05 0.00", "Ti -1.41 -2.54 0.00", "Ti 1.49 2.49 0.00"]}, "elastic_dipole_eV": {"PBEsol": [-1.6, -1.6, 0.3, 0.0, 0.0, 0.0], "r²SCAN": [-2.0, -2.0, 0.1, 0.0, 0.0, 0.0], "RPBE": [-1.5, -1.5, 0.4, 0.0, 0.0, 0.0]}, "relaxation_volume_Å3": {"PBEsol": -1.3, "r²SCAN": -1.8, "RPBE": -1.3}, "slopes_of_the_formation_energy": {"meV_per_%_of_biaxial_strain": {"(0 0 1)": {"PBEsol": 34, "r²SCAN": 41, "RPBE": 32}}, "meV_per_%_of_strain_under_uniaxial_stress": {"[1 0 0]": {"PBEsol": 10, "r²SCAN": 13, "RPBE": 10}}}, "agreement_of_the_methods": "Each of the defect's volumes and slopes has 3 methods. Of the 3 that aren't close to zero, they agree on every sign, and their range is a median 24% of the largest size.", "series_in_PBEsol": {"hydrostatic_pressure": {"volume_change_%": [-1.5, 0.0, 1.5], "pressure_GPa": [1.85, 0.0, -1.74], "defect": {"change_in_formation_energy_meV": [-14, 0, 15], "mean_distance_from_Au_to_its_12_nearest_Ti_Å": [2.858, 2.872, 2.887]}}, "biaxial_strain_on_(0 0 1)": {"strain_%": [-2.0, -1.0, 0.0, 1.0, 2.0], "stress_GPa": [-4.26, -2.1, 0.0, 2.02, 3.93], "volume_change_per_unit_strain": 1.18, "defect": {"change_in_formation_energy_meV": [-62, -33, 0, 35, 67], "mean_distance_from_Au_to_its_12_nearest_Ti_Å": [2.852, 2.863, 2.872, 2.881, 2.891]}}, "uniaxial_stress_along_[1 0 0]": {"strain_%": [-1.0, 0.0, 1.0], "stress_GPa": [-1.24, 0.0, 1.11], "volume_change_per_unit_strain": 0.34, "defect": {"change_in_formation_energy_meV": [-11, 0, 9], "mean_distance_from_Au_to_its_12_nearest_Ti_Å": [2.87, 2.872, 2.875]}}}, "run_times": ["PBEsol relaxation, in the DFT code (96 atoms): 58 s on 32 vCPUs (AMD EPYC 9755).", "PBEsol relaxation and search for lower states of the perfect supercell, in the DFT code (96 atoms): 93 s on 32 vCPUs (AMD EPYC).", "PBEsol relaxation and search for lower states, in the DFT code (96 atoms): 452 s on 32 vCPUs (AMD EPYC 9755).", "PBEsol relaxations and searches for lower states under strain of the perfect supercell, in the DFT code, 3 runs (96 atoms): 123 to 207 s each on 32 vCPUs (AMD EPYC).", "PBEsol relaxations and searches for lower states under strain, in the DFT code, 3 runs (96 atoms): 538 to 1,928 s each on 32 vCPUs (AMD EPYC, AMD EPYC 9755, Intel Xeon).", "r²SCAN relaxation and search for lower states of the perfect supercell, in the DFT code (96 atoms): 90 s on 32 vCPUs (AMD EPYC).", "r²SCAN relaxation and search for lower states, in the DFT code (96 atoms): 512 s on 32 vCPUs (AMD EPYC).", "RPBE relaxation and search for lower states of the perfect supercell, in the DFT code (96 atoms): 54 s on 32 vCPUs (AMD EPYC).", "RPBE relaxation and search for lower states, in the DFT code (96 atoms): 345 s on 32 vCPUs (Intel Xeon)."]}